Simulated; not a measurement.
{"formula": "Cs2KMg2F7", "space_group": "I4/mmm", "property": "relaxed structure and formation energy", "method": {"name": "r²SCAN", "program": "dft", "known_error": "On oxides and halides in our tests, it missed measured formation enthalpies by 0.07 eV per atom and volumes by 1% on average. Its competing phases and elements may have used any of our builds. Put on one zero, their energies agreed within 0.13 meV per atom in nine of ten, but about one magnetic run in fifty ended in another state."}, "notes": ["A learned potential took the relaxation's first steps, and DFT finished it. No distortion of lower symmetry was looked for, except any that an order of spins or orbitals brings, so the crystal may be unstable against one.", "The hull is built from a list of measured and predicted phases of these elements, in the same method. Most of those were relaxed by a learned potential and then loosely by DFT, which in a few left the potential's cell as it was.", "A label such as F1 counts that element's sites, in the structure's order.", "The formation energy is relative to bcc Cs, bcc K, hcp Mg and F₂ molecules.", "Our list of phases has no other structure of this formula, so none was compared.", "The gap of a halide in r²SCAN is typically 25 to 35% too narrow, by our tests."], "values": {"formation_energy_eV_per_atom": -3.432, "energy_above_hull_meV_per_atom": 8, "cohesive_energy_eV_per_atom": 4.41, "band_gap_eV": 7.42, "gap_is_direct": false, "least_direct_gap_eV": 7.61, "density_g_per_cm3": 4.22, "volume_Å3_per_atom": 15.94, "magnetic_order": "none", "dimensions_of_bonding": 3, "is_polar": false, "nearest_neighbours_Å": {"Mg–F": 1.96, "K–F": 2.83, "Cs–F": 2.91}, "neighbours": {"Cs": "9 F (4 at 2.91, 4 at 3.06 and 1 at 3.25 Å)", "K": "12 F (8 at 2.83 and 4 at 2.89 Å) [KF₁₂ cuboctahedron]", "Mg": "6 F (1 at 1.96, 1 at 1.99 and 4 at 2.05 Å) [MgF₆ octahedron]", "F1": "2 Mg at 1.96 Å (180° apart) and 4 K at 2.89 Å", "F2": "1 Mg at 1.99 Å and 5 Cs (4 at 2.91 and 1 at 3.25 Å)", "F3": "2 Mg at 2.05 Å (179° apart), 2 K at 2.83 Å and 2 Cs at 3.06 Å"}, "shortest_distances_of_other_pairs_Å": {"K–Mg": 3.5, "Cs–Mg": 3.67, "Mg–Mg": 3.93}, "lowest_mixture_of_other_formulas": [{"formula": "Cs7Mg4F15", "space_group": "P2_1/c", "share_of_atoms": 0.542, "formation_energy_eV_per_atom": -3.38, "structure_is_by_analogy": true}, {"formula": "KMgF3", "space_group": "Pm-3m", "share_of_atoms": 0.417, "formation_energy_eV_per_atom": -3.577, "structure_is_from": "the Materials Project"}, {"formula": "CsF", "space_group": "Fm-3m", "share_of_atoms": 0.042, "formation_energy_eV_per_atom": -2.856, "structure_is_from": "the Materials Project"}], "energy_above_that_mixture_meV_per_atom": 8}, "structure": {"cell": {"a": 4.094, "c": 22.824}, "sites": [["Cs", "4e", 0, 0, 0.1848], ["K", "2a", 0, 0, 0], ["Mg", "4e", 0, 0, 0.414], ["F", "2b", 0, 0, 0.5], ["F", "4e", 0, 0, 0.327], ["F", "8g", 0, 0.5, 0.0854]], "relaxed_in": "r²SCAN", "before_relaxation": {"source": "a calculated one, made by putting other elements into a structure from the Materials Project or the Crystallography Open Database and relaxing it with the learned potential PET-OMat", "space_group": "I4/mmm", "cell": {"a": 4.167, "c": 23.16}, "sites": [["Cs", "4e", 0, 0, 0.1843], ["K", "2a", 0, 0, 0], ["Mg", "4e", 0, 0, 0.4137], ["F", "2b", 0, 0, 0.5], ["F", "4e", 0, 0, 0.3264], ["F", "8g", 0, 0.5, 0.0857]]}}, "notes_on_the_results": {"notes": ["Through its 6 F, Mg shares corners with 5 Mg (Mg–F–Mg 179 to 180°). That count leaves out Cs and K.", "No moments survive from a start with parallel spins.", "The band gap is indirect, from the zone-boundary point k = (0.5, 0.5, 0) to the zone-boundary point k = (0, 0, 1). The least direct gap lies at the zone-boundary point k = (0, 0, 1). Here k is in the reciprocal axes of the conventional cell."]}, "run_times": {"relaxation_and_ground_state": ["The learned potential PET-MAD, first guess at the structure, which DFT may not use (12 atoms): 10 s on 4 vCPUs (AMD EPYC).", "r²SCAN single point, 2 runs (12 atoms): 10 s (49 k-points, spin-polarised) and 10 s (243 k-points) on 4 vCPUs.", "r²SCAN relaxation (12 atoms, 49 k-points, 4 steps): 10 s on 4 vCPUs (Intel Xeon 6975P-C).", "r²SCAN single point with band energies (12 atoms, 49 k-points, bands at 53 k-points): 3 s on one H100 GPU.", "r²SCAN single point with band energies (12 atoms, 49 k-points, bands at 13 k-points): 7 s on 4 vCPUs (Intel Xeon 6975P-C).", "Together these used 3.1 vCPU-minutes and 3 s of an H100."]}}